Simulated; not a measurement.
{"formula": "Y2MgS4", "space_group": "Fd-3m", "property": "band gap", "method": {"name": "HSE06, without phonons or spin–orbit coupling, but for the values that name the coupling", "program": "dft", "known_error": "In our tests on 150 semiconductors to which it gave 1 to 4 eV, HSE06 missed the measured gap by 0.3 eV on average, and was up to about 1 eV too narrow in ionic ones."}, "structure": {"origin_choice": 2, "cell": {"a": 11.141}, "sites": [["Y", "16c", 0, 0, 0], ["Mg", "8b", 0.375, 0.375, 0.375], ["S", "32e", 0.2456, 0.2456, 0.2456]], "relaxed_in": "r²SCAN", "starting_structure": "a calculated one from the Materials Project"}, "values": {"band_gap_eV": 2.78, "gap_type": "direct", "valence_top_at": "Γ", "conduction_bottom_at": "Γ", "least_direct_gap_eV": 2.78, "band_gap_with_spin_orbit_eV": 2.75}, "measured": ["Measured on MgY2S4 (phase not stated): band gap 2.38 eV (monoclinic)."], "ground_state": {"method": "r²SCAN", "program": "dft", "energy_above_hull_meV_per_atom": 11, "band_gap_eV": 2.27, "magnetic_order": "none"}, "notes_on_the_results": {"notes": ["The gap with spin–orbit coupling is HSE06's, less the 0.03 eV that the coupling takes from the gap in r²SCAN on this structure."]}, "run_times": {"this_property": ["HSE06 single point with band energies (14 atoms, 3×3×3 k-mesh, bands at 2 k-points): 21 s on 16 vCPUs (AMD EPYC).", "r²SCAN+SOC single point with band energies (14 atoms, 3×3×3 k-mesh, with a search for the band edges over many further k-points): 8 s on 16 vCPUs (AMD EPYC).", "Together these used 7.7 vCPU-minutes.", "Of these, the runs added for a study of the band edges with spin–orbit coupling (methods run: r²SCAN+SOC) used 2.1 vCPU-minutes.", "A calculation may also rest on runs that weren't added for it."]}}